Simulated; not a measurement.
{"formula": "Ba3TiO5", "space_group": "I4/mcm", "property": "spin–orbit splittings at the band edges", "method": {"name": "r²SCAN with spin–orbit coupling", "program": "dft", "known_error": "In our tests on 11 semiconductors with no atom heavier than tellurium, r²SCAN's split-off energies were typically 5% under the measured ones (in Carrier and Wei, arXiv:cond-mat/0403409), while its gaps are usually too narrow, and its spin splittings have had only one test against measurement (Sakano et al., arXiv:1205.3005)."}, "notes": ["The bands, and so the gap, were made self-consistent with spin–orbit coupling, with no atom moved.", "The crystal has an inversion, which with time reversal keeps every level twofold, so no band's spins are split.", "Coordinates of k are in the reciprocal axes of the conventional cell.", "The remaining notes are on the crystal's structure and ground state.", "In a wide-gap oxide of Ti, V, Nb, Ta, Mo or W, the gap in r²SCAN is typically 0 to 15% below the measured edge of absorption, by our tests."], "structure": {"cell": {"a": 7.31, "c": 11.894}, "sites": [["Ba", "4a", 0, 0, 0.25], ["Ba", "8h", 0.1799, 0.6799, 0], ["Ti", "4b", 0, 0.5, 0.25], ["O", "4c", 0, 0, 0], ["O", "16l", 0.1391, 0.6391, 0.3427]], "relaxed_in": "r²SCAN", "starting_structure": "a calculated one from the Materials Project"}, "values": {"r²SCAN_gap_without_the_coupling_eV": 3.18, "r²SCAN_gap_with_the_coupling_eV": 3.15, "valence_top_at": "Γ", "conduction_bottom_at": "zone-boundary point k = (0, 0, 1)", "valence_spin_splitting_meV": 0, "valence_spin_splitting_coefficient_α_eV_Å": 0, "conduction_spin_splitting_meV": 0, "conduction_spin_splitting_coefficient_α_eV_Å": 0}, "ground_state": {"method": "r²SCAN", "program": "dft", "energy_above_hull_meV_per_atom": 0, "magnetic_order": "none"}, "notes_on_the_results": {"notes": ["Without the coupling, neither edge is a threefold level that lies clear of the other bands, so no split-off energy is given."]}, "run_times": {"this_property": ["r²SCAN+SOC single point with band energies (18 atoms, 32 k-points, with a search for the band edges): 2.5 min on 16 vCPUs (Intel Xeon)."]}}